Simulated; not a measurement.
{"formula": "Ca4Ru2O9", "space_group": "P2_1/c", "property": "surface energy and band edges", "of": {"face": "(1 0 0)", "termination": "half a plane of Ca, with O at 0.81 Å and CaO at 1.26 Å beneath it as cut"}, "method": {"name": "r²SCAN on a slab, with HSE06 for the band edges that are marked so", "program": "dft", "known_error": "Magnets with a gap are untested, and on ten faces of other crystals ionisation energies were on average 0.8 eV too low in r²SCAN and 0.4 eV off in HSE06, and up to 1.7 and 1.1 too low."}, "notes": ["The slab was started in the crystal's magnetic order, and no other was tried at the face.", "The band edges are the crystal's own, and leave out the face's states in the gap.", "The moments are sizes, for each element's outermost atoms, however deep those lie. Each is within a sphere whose radius is about 0.4 of its atom's shortest bond, so a change in that bond at the face changes the value by that alone.", "The cut leaves half of one plane on each side, and a face that ends in a whole plane can have very different values.", "The cut breaks 25.8 Ca–O (2.24 to 2.91 Å) bonds per nm², for the two new faces together.", "The slab's atoms weren't shaken in DFT, so any distortion that orders the orbitals at the face may have been missed. In our tests with a U on six faces whose ions have a choice of orbitals, shaking lowered two surface energies, by 12 and 23%.", "The slab is bare and stoichiometric. A learned potential (PET-OMat) chose its cut and starting positions, from which r²SCAN relaxed it, with its middle held. A reconstruction may have been missed.", "The remaining notes are on the crystal's structure and ground state.", "r²SCAN can choose the wrong magnetic order, or give one to a crystal that really has none."], "caution": "The crystal's structure or ground state is in some doubt; see the notes after the results.", "values": {"surface_energy_J_per_m2": 1.29, "ionisation_energy_eV": 3.01, "electron_affinity_eV": 1.71, "ionisation_energy_hse06_eV": 3.87, "electron_affinity_hse06_eV": 1.31, "gap_at_face_eV": 1.06, "empty_surface_states_below_conduction_bottom_eV": 0.24, "tensile_surface_stress_averaged_over_directions_N_per_m": 0.5, "outer_atoms_move_out_from_slab_middle_A": {"Ca": -0.08}, "moment_within_spheres_of_topmost_atoms_μB": {"Ru": 1.35}, "their_moment_within_spheres_in_the_crystal_μB": {"Ru": 1.45}}, "structure": {"cell": {"a": 13.525, "b": 5.683, "c": 9.541, "beta": 90.92}, "sites": [["Ca", "2a", 0, 0, 0], ["Ca", "2b", 0.5, 0, 0], ["Ca", "4e", 0.0799, 0.0596, 0.332], ["Ca", "4e", 0.2553, 0.5631, 0.512], ["Ca", "4e", 0.4085, 0.059, 0.6641], ["Ru", "4e", 0.1689, 0.5033, 0.1734], ["Ru", "4e", 0.3299, 0.0064, 0.3395], ["O", "4e", 0.0588, 0.1767, 0.6091], ["O", "4e", 0.0938, 0.717, 0.6499], ["O", "4e", 0.1291, 0.0395, 0.8594], ["O", "4e", 0.2151, 0.535, 0.9709], ["O", "4e", 0.2503, 0.2043, 0.2009], ["O", "4e", 0.2847, 0.7062, 0.2363], ["O", "4e", 0.3679, 0.2175, 0.9349], ["O", "4e", 0.4049, 0.6815, 0.966], ["O", "4e", 0.4403, 0.0367, 0.2191]], "relaxed_in": "r²SCAN", "starting_structure": "a guess, made by putting other elements into another crystal's structure, and relaxing or resizing it with learned potentials", "slab": {"atoms": 120, "thickness_A": 27.0, "surface_cell": {"a": 5.68, "b": 9.54, "gamma": 90.0}}}, "ground_state": {"method": "r²SCAN", "program": "dft", "energy_above_hull_meV_per_atom": 0, "magnetic_order": "antiferromagnetic"}, "notes_on_the_results": {"notes": ["Another cut of this face gives 1.34 J/m².", "The remaining notes are on the crystal's structure and ground state.", "Without a U, the gap in r²SCAN of a compound with moments on an open d shell can be several times too narrow.", "The ground state leaves out spin–orbit coupling, which is strong on Ru, and can change or remove the moments, and with them the order and any gap."]}, "run_times": {"this_property": ["The learned potential PET-OMat, first guess at the structure, which DFT may not use (60 atoms): 15 s on 4 vCPUs (AMD EPYC).", "The learned potential PET-OMat, screening and relaxations of candidate slabs, 7 runs: from 10 s (at most 96 atoms) to 32 min (at most 200 atoms, 12 faces) on 16 vCPUs (AMD EPYC), summing to 47 min.", "r²SCAN single point, 25 runs (spin-polarised): from 36 s (60 atoms, 6 k-points, cell with vacuum) to 18 min (180 atoms, 15 k-points, cell with vacuum) on 16 vCPUs (AMD EPYC), summing to 2.0 h.", "r²SCAN single point, 2 runs (180 atoms, 40 k-points, spin-polarised, cell with vacuum): 12 to 30 min each on 32 vCPUs.", "r²SCAN relaxation in a fixed cell, 10 runs (spin-polarised, cell with vacuum): from 47 s (60 atoms, 6 k-points, 5 steps) to 14 min (180 atoms, 8 k-points, 6 steps) on 16 vCPUs, summing to 64 min.", "r²SCAN single point with band energies, 6 runs (spin-polarised): from 32 s (60 atoms, 12 k-points, bands at 1 k-point) to 31 min (180 atoms, 15 k-points, bands at 22 k-points, cell with vacuum) on 16 vCPUs (AMD EPYC), summing to 1.7 h.", "HSE06 single point with band energies (60 atoms, 8 k-points, bands at 2 k-points, spin-polarised): 1.8 min on 32 vCPUs (AMD EPYC).", "HSE06 single point, 5 runs (spin-polarised, cell with vacuum): from 3.9 min (60 atoms, 6 k-points) to 17 min (120 atoms, 6 k-points) on 16 vCPUs (AMD EPYC), summing to 42 min.", "Together these used 123 vCPU-hours.", "These runs were for 6 cuts of its faces together."]}}